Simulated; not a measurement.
{"reaction": "HfF2Cl2 → HfFCl2 + F", "what": "Loss of F from dichlorodifluorohafnium as a radical, in the gas", "about": "Each species is calculated as one uncharged molecule in vacuum, in its lowest form found, whatever its form in a real solid, liquid or vapour. Molecules are chosen to fill series, and some have never been made.", "series": ["Loss of F from MF2Cl2 as a radical, in the gas", "Loss of X from HfCl2X2 as a radical, in the gas", "Loss of F from HfF2Z2 as a radical, in the gas", "Loss of F from HfFₙCl₄₋ₙ as a radical, in the gas"], "method": {"program": "The DFT code, in Gaussian basis sets, with all electrons and scalar relativity (X2C).", "structures": "Shapes, conformers and spins were searched with the learned potential OrbMol-v2. The lowest few of each spin were then relaxed in PBE0-D3(BJ), which also gave the harmonic vibrations. That used x2c-TZVPPall on C and H, and the energies' basis on other atoms.", "energies": "Single points on those structures, each with a search for lower electronic states, in x2c-TZVPPall (quadruple zeta from K on) with added diffuse functions, and with no counterpoise correction. Open shells are unrestricted, and so is a singlet where that lowers it. Each species has the spin that is lowest in ωB97M-V, which is the main method. ωB97M(2) is a double hybrid. Its second-order term can fail badly for a partly filled d shell, above all in the first row.", "CCSD(T)": "On restricted Hartree–Fock orbitals, in x2c-TZVPPall, plus MP2's change on going to x2c-QZVPPall with added diffuse functions. Hf to Hg instead have cc-pwCVTZ-PP and cc-pwCVQZ-PP, with core potentials. The valence is correlated, with any shells just under it, and the rest is frozen. It isn't extrapolated to a complete basis.", "thermal_terms": "An ideal gas at 1 bar, of rigid rotors with PBE0-D3(BJ)'s unscaled harmonic vibrations. The entropy of modes under about 100 cm⁻¹ is damped by Grimme's formula. Only one conformer counts, so entropies and free energies of floppy molecules are rough. All the methods share these terms, and the spin–orbit shift.", "charges_and_bond_orders": "Intrinsic charges and spin populations come from the DFT code's own form of intrinsic atomic orbitals, and bond orders are Wiberg–Mayer indices in similar orbitals.", "spin_orbit_coupling": "Its shift is that of self-consistent two-component PBE0, in a triple-zeta basis with spin–orbit core potentials on heavy atoms. A light degenerate radical has its first-order lowering instead, and a free F, Cl or Br atom has its hydride's shift plus that lowering (an atom's from the DFT code's built-in PBE atom)."}, "check_against_measurements": "This reaction counts as unchecked, as the check had too few cases like it. On 30 measured transition metals' bond enthalpies (nearly all to F, Cl or methyl, and none of them to Zr or Hf), ωB97M-V is off by a mean of 18 kJ/mol (4.8%), and passes the marks that were set beforehand.", "check_of_the_search": "Of 139 random reactions that were searched again, with 2.5 times the effort and other random starts, 0 of 263 species and 2 of 32 saddles came out over 4 kJ/mol lower. The largest fall in a barrier was 41 kJ/mol (13%). The reaction enthalpies moved by a mean of 0.1 kJ/mol (0.04%). That leaves out 1 whose repeat hadn't ended.", "products_less_reactants": {"enthalpy_at_298_K_kJ_per_mol": {"ωB97M-V": 660.5, "PBE0-D3(BJ)": 646.1, "r²SCAN-D4": 660.5, "ωB97M(2)": 657.3, "CCSD(T)": 668.7}, "agreement": "The 5 values agree on its sign. They span 23 kJ/mol, or 3% of ωB97M-V's.", "its_parts_kJ_per_mol": {"ωB97M-V electronic energy": 665.9, "spin–orbit shift": -2.2, "PBE0-D3(BJ) zero-point energy": -6.6, "heating to 298 K": 3.4}, "PBE0-D3(BJ)_entropy_at_298_K_J_per_mol_K": 142, "ωB97M-V_Gibbs_energy_at_1_bar_kJ_per_mol": {"298 K": 618, "500 K": 590, "700 K": 562}, "D3(BJ)_dispersion's_part_of_PBE0's_value_kJ_per_mol": 2.4}, "the_broken_bond_in_PBE0-D3(BJ)": {"ligand": "F", "distances_Å": {"Hf–F": 1.876}, "bond_order": 0.88, "relaxed_force_constant_N_per_m": 447, "ligand's_intrinsic_charge_e": -0.47, "ligand's_Bader_charge_e": -0.69, "electronic_energy_to_part_the_unrelaxed_fragments_kJ_per_mol": 675, "their_relaxation_afterwards_kJ_per_mol": {"the rest": -24, "the ligand": 0}}, "ceilings_on_the_rate": {"method": "A rough ceiling, as no path was searched: the equilibrium constant, times the rate at which the two products would rejoin if every collision of hard spheres 5 Å across did so, and at most kT/h. A barrier to rejoining, a change of spin or the need to line up makes the real rate lower, perhaps by powers of ten. It's the forward rate alone, in the high-pressure limit, so a small molecule at a reactor's pressure can be far slower, and a surface far faster. The rates aren't checked against measurements, and an error of 10 kJ/mol changes one 8-fold at 300 °C. The methods share their entropies, whose error can be tenfold too, and isn't in the spread.", "200 °C": {"log10_of_the_rate_per_s": {"ωB97M-V": -55.6, "PBE0-D3(BJ)": -54.0, "r²SCAN-D4": -55.6, "ωB97M(2)": -55.2, "CCSD(T)": -56.5}, "spread_across_methods_in_powers_of_ten": 2.5, "in_ωB97M-V": {"set_by": "the products' parting", "ΔH_kJ_per_mol": 661, "log10_of_the_prefactor_of_exp(−ΔH/RT)_per_s": 17.4}}, "300 °C": {"log10_of_the_rate_per_s": {"ωB97M-V": -42.9, "PBE0-D3(BJ)": -41.6, "r²SCAN-D4": -42.9, "ωB97M(2)": -42.6, "CCSD(T)": -43.7}, "spread_across_methods_in_powers_of_ten": 2.1, "in_ωB97M-V": {"set_by": "the products' parting", "ΔH_kJ_per_mol": 661, "log10_of_the_prefactor_of_exp(−ΔH/RT)_per_s": 17.3}}, "400 °C": {"log10_of_the_rate_per_s": {"ωB97M-V": -34.0, "PBE0-D3(BJ)": -32.9, "r²SCAN-D4": -34.0, "ωB97M(2)": -33.8, "CCSD(T)": -34.7}, "spread_across_methods_in_powers_of_ten": 1.7, "in_ωB97M-V": {"set_by": "the products' parting", "ΔH_kJ_per_mol": 661, "log10_of_the_prefactor_of_exp(−ΔH/RT)_per_s": 17.2}}}, "species": [{"species": "HfF2Cl2", "name": "dichlorodifluorohafnium", "formula": "Cl2F2Hf", "spin": "singlet", "starts_relaxed": {"by the learned potential": 16, "by DFT, until clearly higher": 3}, "in_PBE0-D3(BJ)": {"bonds_to_the_centre": [{"ligand": "F", "count": 2, "distances_Å": {"Hf–F": 1.876}, "bond_order": 0.88, "relaxed_force_constant_N_per_m": 447, "ligand's_intrinsic_charge_e": -0.47}, {"ligand": "Cl", "count": 2, "distances_Å": {"Hf–Cl": 2.317}, "bond_order": 1.04, "relaxed_force_constant_N_per_m": 257, "ligand's_intrinsic_charge_e": -0.35}], "angles_degrees": {"Cl–Hf–Cl": [111], "Cl–Hf–F": [109, 110], "F–Hf–F": [108]}, "centre's_charge_e": {"intrinsic": 1.63, "Bader": 2.63}, "dipole_moment_D": 0.11, "highest_filled_level_eV": -9.83, "orbital_gap_eV": 8.23, "zero_point_energy_kJ_per_mol": 16.8, "entropy_at_298_K_J_per_mol_K": 364, "strongest_harmonic_infrared_bands_[cm⁻¹,km/mol]": [[150, 10], [171, 8], [394, 132], [669, 126], [680, 98]], "atoms_Å": "Hf 0.000 0.000 0.000; F 0.448 -1.820 0.077; F 0.081 0.542 -1.794; Cl 1.516 1.228 1.249; Cl -2.153 0.302 0.799"}}, {"species": "HfFCl2", "name": "dichlorofluorohafnium", "formula": "Cl2FHf", "spin": "doublet", "⟨S²⟩_in_ωB97M-V": 0.751, "starts_relaxed": {"by the learned potential": 16, "by DFT, until clearly higher": 5}, "in_PBE0-D3(BJ)": {"bonds_to_the_centre": [{"ligand": "F", "count": 1, "distances_Å": {"Hf–F": 1.877}, "bond_order": 0.89, "relaxed_force_constant_N_per_m": 436, "ligand's_intrinsic_charge_e": -0.47}, {"ligand": "Cl", "count": 2, "distances_Å": {"Hf–Cl": 2.315}, "bond_order": 1.04, "relaxed_force_constant_N_per_m": 248, "ligand's_intrinsic_charge_e": -0.36}], "angles_degrees": {"Cl–Hf–Cl": [123], "Cl–Hf–F": [119]}, "centre's_charge_e": {"intrinsic": 1.19, "Bader": 2.03}, "centre's_intrinsic_spin_population": 1.04, "dipole_moment_D": 0.01, "highest_filled_level_eV": -6.13, "orbital_gap_eV": 3.58, "zero_point_energy_kJ_per_mol": 10.2, "entropy_at_298_K_J_per_mol_K": 347, "strongest_harmonic_infrared_bands_[cm⁻¹,km/mol]": [[134, 3], [375, 17], [392, 96], [667, 110]], "atoms_Å": "Hf 0.000 0.000 0.000; F -0.448 -0.086 -1.820; Cl 1.685 1.446 0.659; Cl -1.157 -1.342 1.490"}}, {"species": "F", "name": "fluorine atom", "formula": "F", "smiles": "[F]", "spin": "doublet", "⟨S²⟩_in_ωB97M-V": 0.752}], "run_times": ["search over shapes, conformers and spins, with the learned potential OrbMol-v2, 2 runs (4 to 5 atoms): 13 to 18 s each on 4 vCPUs (AMD EPYC).", "PBE0-D3(BJ) relaxations and vibrations, in the DFT code, 3 runs (1 to 5 atoms): 4 to 885 s each on 4 vCPUs (AMD EPYC).", "single points in four functionals, with PBE0's charges and bond orders, in the DFT code, 3 runs (1 to 5 atoms): 3 to 150 s each on 4 vCPUs (AMD EPYC).", "PBE0 single points without and with spin–orbit coupling, in the DFT code, 3 runs (2 to 5 atoms): 3 to 38 s each on 4 vCPUs (AMD EPYC).", "CCSD(T) in a triple-zeta basis, and MP2 in a quadruple-zeta one, in the DFT code (5 atoms): 40 s on 16 vCPUs (AMD EPYC).", "CCSD(T) in a triple-zeta basis, and MP2 in a quadruple-zeta one, in the DFT code (4 atoms): 110 s on 8 vCPUs (AMD EPYC).", "CCSD(T) in a triple-zeta basis, and MP2 in a quadruple-zeta one, in the DFT code (1 atoms): 4 s on 4 vCPUs (AMD EPYC).", "PBE0-D3(BJ) single points of the two unrelaxed fragments, in the DFT code (4 atoms): 18 s on 4 vCPUs (AMD EPYC)."]}